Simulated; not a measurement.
{"formula": "BaAl2Sb2O7", "space_group": "R32", "property": "point defect", "of": {"defect": "K on Ba's site"}, "method": {"name": "DD-RSH-CAM supercell at one k-point, with the atoms held where r²SCAN left them after a search in PBEsol, and corrected for its size", "program": "VASP 6.6.1, with our DFT code for the band gap and the permittivities, and pydefect 0.10.1 for the correction", "known_error": "Four deep acceptors' levels were 0.4 to 1.2 eV deeper than measured."}, "notes": ["Charges from +1 to −1 were calculated, in a supercell of 48 atoms whose images lie 10.2 Å apart. There, at one mean-value k-point, away from Γ, VASP relaxed ten defect structures with PBEsol, and then, with r²SCAN, the best at each charge that the defect held. A relaxation stops, often at its first step in the second functional, once it is predicted to gain under 4 meV more in the first or 8 meV in the second, and that gain is counted. One that runs out of steps may have up to 50 meV left. The size correction (after Kumagai and Oba) uses a static permittivity of 6.3 to 9.1 by axis.", "VASP then ran DD-RSH-CAM on three of the defect's structures and on the perfect cell, with the atoms held. Those are the states that were stable in r²SCAN or might become so, and the hybrid hasn't tested any other charge. The valence-band top is the perfect cell's highest level, moved by r²SCAN's step from its k-point to the true top, and the gap of 5.8 eV is DD-RSH-CAM's by our DFT code. These values leave out spin–orbit coupling, which hardly changes the ground state's gap. DD-RSH-CAM's share of exact exchange falls from 100% at short range to 31% at long range, which is the inverse of the crystal's electronic permittivity, and is half way between at 0.4 Å.", "Only the nearest neighbours are listed, so longer bonds may be left out.", "In our tests on nine oxides of Zn, Cd or main-group metals, DD-RSH-CAM's gap was always wider than the measured one, by 0.7 eV on average. So this gap may be too wide, and levels may lie nearer one edge or both than is given.", "The remaining notes are on the crystal's structure and ground state.", "The gap in r²SCAN is typically 20 to 30% too narrow, by our tests."], "caution": "Some of these results are doubtful; see the notes after them.", "values": {"host_band_gap_eV": 5.79, "stable_charges": [0, -1], "further_charges_may_be_stable": true, "transition_levels": [{"charges": "0/-1", "above_valence_band_eV": 1.42, "below_conduction_band_eV": 4.37}]}, "structure": {"cell": {"a": 5.461, "c": 24.014}, "sites": [["Ba", "3a", 0, 0, 0], ["Al", "6c", 0, 0, 0.4286], ["Sb", "6c", 0, 0, 0.2205], ["O", "3b", 0, 0, 0.5], ["O", "18f", -0.0001, 0.5899, 0.0691]], "relaxed_in": "r²SCAN", "starting_structure": "a calculated one from the Materials Project"}, "ground_state": {"method": "r²SCAN", "program": "our DFT code", "energy_above_hull_meV_per_atom": 2, "magnetic_order": "none"}, "notes_on_the_results": {"notes": ["As the Fermi level rises through the gap, the defect's charge goes from 0 to −1. (0/−1) lies 1.42 eV above the valence-band top and 4.37 eV below the conduction-band bottom. No positive state was found to be stable in the gap (but no starting structure put a second hole into the first one's distortion).", "Counting from the valence-band top, the study from r²SCAN's energies, in HSE06's gap of 4.4 eV, has (0/−1) at 1.20 eV. That puts (0/−1) 3.25 eV below HSE06's conduction-band bottom. That study's energy at a charge of 0 isn't plain r²SCAN's, whose self-interaction tends to spread a carrier. The trapped hole's energy is taken from its orbital, as calculated in the same structure without that carrier.", "At a charge of −1, it has 6 O at 2.84 Å, where Ba had 6 O at 2.79 Å. At a charge of 0, with one unpaired electron and 89% of the atoms' spin on one Sb and three O, it has 6 O at 2.77 to 2.90 Å, where Ba had 6 O at 2.79 Å.", "With self-interaction taken out, the study in r²SCAN traps a hole 1.20 eV from the valence-band top, at a charge of 0. Methods can differ by half an eV or more on such a carrier, even on one structure.", "At a charge of +1 at least one starting structure didn't settle, or rearranged the whole cell, and is left out."]}, "run_times": {"this_property": ["Our DFT code, r²SCAN DFPT permittivity and Born charges with their ground state (12 atoms, 49 k-points, further k-points of its own for the field's response): 13 s on 16 vCPUs (Intel Xeon).", "Our DFT code, RPA@r²SCAN dielectric matrix at one q-point with its ground state (12 atoms, 4 k-points, 862 empty bands, 150 eV screening cutoff): 15 s on 16 vCPUs (AMD EPYC).", "Our DFT code, DD-RSH-CAM single point (12 atoms, 36 k-points): 39 s on 16 vCPUs (AMD EPYC).", "Our DFT code, DD-RSH-CAM's screened stand-in single point with band energies (12 atoms, 36 k-points, bands at 2 k-points): 55 s on 16 vCPUs (AMD EPYC).", "Our DFT code, r²SCAN single point (12 atoms, 49 k-points): 8 s on 4 vCPUs (AMD EPYC).", "Our DFT code, HSE06 single point with band energies (12 atoms, 36 k-points, bands at 2 k-points): 34 s on 16 vCPUs (AMD EPYC).", "Our DFT code, r²SCAN single point with band energies (12 atoms, 108 k-points, bands at 4 k-points): 12 s on 4 vCPUs (AMD EPYC).", "Our DFT code, r²SCAN DFPT Γ-point phonons, permittivity and Born charges with their ground state (12 atoms, 49 k-points, further k-points of its own for the field's response): 14 s on 16 vCPUs (AMD EPYC).", "pydefect, finite-size charge corrections, 14 runs: 2 to 3 s each on 4 vCPUs, summing to 33 s.", "Its runs, timed or not, include those on the perfect crystal, and the semilocal search for the defect's structures."]}}